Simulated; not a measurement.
{"formula": "SnB2O3F2", "space_group": "P31m", "property": "point defect", "of": {"defect": "F on O's site"}, "method": {"name": "DD-RSH-CAM supercell at one k-point, with the atoms held where r²SCAN+rVV10 left them after a search in PBEsol, and corrected for its size", "program": "VASP 6.6.1, with our DFT code for the band gap and the permittivities, and pydefect 0.10.1 for the correction"}, "notes": ["Charges from +1 to −3 were calculated, in a supercell of 96 atoms whose images lie 10.1 Å apart. There, at one mean-value k-point, away from Γ, VASP relaxed 18 defect structures with PBEsol, and then, with r²SCAN+rVV10, the best at each charge that the defect held. A relaxation stops, often at its first step in the second functional, once it is predicted to gain under 4 meV more in the first or 8 meV in the second, and that gain is counted. One that runs out of steps may have up to 50 meV left. The size correction (after Kumagai and Oba) uses a static permittivity of 8.9 to 12.7 by axis.", "VASP then ran DD-RSH-CAM on six of the defect's structures and on the perfect cell, with the atoms held. Those are the states that were stable in r²SCAN or might become so, and the hybrid hasn't tested any other charge. The valence-band top is the perfect cell's highest level, moved by r²SCAN's step from its k-point to the true top, and the gap of 7.2 eV is DD-RSH-CAM's by our DFT code. These values leave out spin–orbit coupling, which narrows the ground state's gap by 0.05 eV. DD-RSH-CAM's share of exact exchange falls from 100% at short range to 30% at long range, which is the inverse of the crystal's electronic permittivity, and is half way between at 0.3 Å.", "A charge more negative than −1 would be unusual for this defect, and isn't counted. Its last electrons may be trapped on the host's atoms beside it.", "Only the nearest neighbours are listed, so longer bonds may be left out.", "In our tests on nine oxides of Zn, Cd or main-group metals, DD-RSH-CAM's gap was always wider than the measured one, by 0.7 eV on average. So this gap may be too wide, and levels may lie nearer one edge or both than is given.", "The remaining notes are on the crystal's structure and ground state.", "The gap in r²SCAN+rVV10 is typically 20 to 30% too narrow, by our tests."], "caution": "Some of these results are doubtful; see the notes after them.", "values": {"host_band_gap_eV": 7.18, "stable_charges": [1, -1], "further_charges_may_be_stable": true, "transition_levels": [{"charges": "+1/-1", "above_valence_band_eV": 5.39, "below_conduction_band_eV": 1.78}]}, "structure": {"cell": {"a": 4.497, "c": 4.67}, "sites": [["Sn", "1a", 0, 0, 0], ["B", "2b", "1/3", "2/3", 0.4104], ["O", "3c", 0.3924, 0, 0.3059], ["F", "2b", "1/3", "2/3", 0.7148]], "relaxed_in": "r²SCAN+rVV10", "starting_structure": "a calculated one from the Open Quantum Materials Database"}, "ground_state": {"method": "r²SCAN+rVV10", "program": "our DFT code", "energy_above_hull_meV_per_atom": 0, "magnetic_order": "none"}, "notes_on_the_results": {"notes": ["The study in r²SCAN has these doubts. At a charge of −3, but for the move of the conduction-band bottom to HSE06's, electrons are bound hardly more deeply than in the perfect crystal, if at all, and may lie on the host. So that charge isn't counted. By this method an electron also traps itself in the perfect crystal, by 0.71 eV, so no more than the rest of its depth binds it to the defect. Whether a charge more negative than −1 is stable isn't known, since that turns on an energy that this method can't give. The hybrid ran only on its structures, so a level beside a charge of −3 isn't settled here either.", "As the Fermi level rises through the gap, the defect's charge seems to go from +1 to −1, then −3. (+1/−1) lies 5.39 eV above the valence-band top and 1.78 eV below the conduction-band bottom. It takes more than one electron at once (negative U), and there the charge 0 lies 0.21 eV higher. (−1/−3) isn't settled, and came out 5.91 eV above the valence-band top and 1.27 eV below the conduction-band bottom. It takes more than one electron at once (negative U), and there the charge −2 lies 0.14 eV higher.", "Counting from the valence-band top, the study from r²SCAN+rVV10's energies, in HSE06's gap of 5.8 eV, has (+1/0) at 4.16 eV; (0/−1) unsettled at 4.77 eV; (−1/−3) at 5.09 eV. That puts (+1/0) 1.64 eV and (−1/−3) 0.71 eV below HSE06's conduction-band bottom. That study's energy at a charge of 0 isn't plain r²SCAN's, whose self-interaction tends to spread a carrier. The trapped electron's energy is taken from its orbital, as calculated in the same structure without that carrier. Not all of that study's levels are settled.", "At a charge of +1, it has 2 B at 1.62 Å, where O had 2 B at 1.47 Å and 1 Sn at 2.27 Å (of which 1 Sn is now 2.66 Å away). At a charge of −1, it has 1 B at 1.45 Å and 1 Sn at 2.39 Å, where O had 2 B at 1.47 Å and 1 Sn at 2.27 Å (of which 1 B is now 2.74 Å away), and lies 0.3 Å off the site, and one B atom has moved 1.0 Å away from the defect's site. At a charge of −3, it has 2 B at 1.57 to 1.75 Å, where O had 2 B at 1.47 Å and 1 Sn at 2.27 Å (of which 1 Sn is now 2.63 Å away), and lies 0.8 Å off the site, and 4 Sn atoms have moved 0.7 to 0.9 Å off their sites.", "At a charge of −2, DD-RSH-CAM leaves a force of 1.0 eV/Å, net of any in the perfect cell, on an atom of a localised state that misses being stable by 0.14 eV, so that state might gain up to some tenths of an eV by relaxing. With self-interaction taken out, the study in r²SCAN traps an electron 1.64 eV from the conduction-band bottom, at a charge of 0. Methods can differ by half an eV or more on such a carrier, even on one structure."], "on_the_method": {"known_error": "This sort of defect wasn't checked systematically, but donors' levels deeper than 0.1 eV were 0.4 eV from measured ones on average, and anion vacancies' 0.2 eV."}}, "run_times": {"this_property": ["Our DFT code, r²SCAN DFPT permittivity and Born charges with their ground state (8 atoms, 5×5×5 k-mesh, further k-points of its own for the field's response): 7 s on 4 vCPUs (AMD EPYC).", "Our DFT code, RPA@r²SCAN dielectric matrix at one q-point with its ground state (8 atoms, 2×2×2 k-mesh, 734 empty bands, 150 eV screening cutoff): 12 s on 4 vCPUs (Intel Xeon).", "Our DFT code, DD-RSH-CAM single point (8 atoms, 81 k-points): 17 s on 16 vCPUs (Intel Xeon).", "Our DFT code, DD-RSH-CAM's screened stand-in single point with band energies (8 atoms, 81 k-points, bands at 3 k-points): 27 s on 16 vCPUs (Intel Xeon).", "Our DFT code, r²SCAN single point (8 atoms, 5×5×5 k-mesh): 3 s on 4 vCPUs (Intel Xeon 6975P-C).", "Our DFT code, r²SCAN single point (8 atoms, 648 k-points): 11 s on 4 vCPUs (Intel Xeon).", "Our DFT code, r²SCAN single point with band energies, 3 runs (8 atoms): from 6 s (5×5×5 k-mesh, bands at 24 k-points) to 11 s (5×5×5 k-mesh, bands at 108 k-points) on 4 vCPUs (Intel Xeon), summing to 24 s.", "Our DFT code, HSE06 single point with band energies (8 atoms, 81 k-points, bands at 3 k-points): 16 s on 16 vCPUs (Intel Xeon).", "Our DFT code, r²SCAN DFPT Γ-point phonons, permittivity and Born charges with their ground state (8 atoms, 5×5×5 k-mesh, further k-points of its own for the field's response): 33 s on 4 vCPUs (Intel Xeon).", "pydefect, finite-size charge corrections, 27 runs: 2 to 5 s each on 4 vCPUs, summing to 67 s.", "Its runs, timed or not, include those on the perfect crystal, and the semilocal search for the defect's structures."]}}